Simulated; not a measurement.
{"formula": "MgRh2O4", "space_group": "Fd-3m", "property": "surface energy and band edges", "of": {"face": "(1 0 0)", "terminations": ["half a plane of Mg, with 2 O at 0.98 Å beneath it as cut", "half a plane of Mg, with 2 O at 0.98 Å beneath it as cut"]}, "method": {"name": "r²SCAN on a slab, with HSE06 for the band edges that are marked so", "program": "dft", "known_error": "In our tests on ten faces, ionisation energies were on average 0.4 eV off in HSE06 and 0.8 in r²SCAN, and up to 1.1 and 1.7 too low (MgO), and seven faces' affinities 0.3 and 0.4 eV off on average, and up to 0.9 and 1.2; the surface energy is untested."}, "notes": ["The band edges are the crystal's own, and leave out the face's states in the gap, which either side may hold.", "The cut leaves half of one plane on each side, and a face that ends in a whole plane can have very different values.", "The cut breaks 10.9 Rh–O (2.05 Å) and 5.5 Mg–O (2.00 Å) bonds per nm², for the two new faces together.", "The slab's two sides end in the same planes, but their atoms may lie differently, so its energy and stress are their means, and any pair of numbers has one for each.", "The slab is bare and stoichiometric. A learned potential (PET-OMat) chose its cut and starting positions, from which r²SCAN relaxed it, with its middle held. A reconstruction may have been missed.", "The remaining notes are on the crystal's structure and ground state.", "In our tests on compounds of Rh, Ir, Pd, Pt or Au with oxygen or a halogen, the gap in r²SCAN was typically 30 to 50% narrower than HSE06's, which may itself be too wide."], "caution": "Some of these results are doubtful; see the notes after them.", "structure": {"origin_choice": 2, "cell": {"a": 8.548}, "sites": [["Mg", "8a", 0.125, 0.125, 0.125], ["Rh", "16d", 0.5, 0.5, 0.5], ["O", "32e", 0.26, 0.26, 0.26]], "relaxed_in": "r²SCAN", "starting_structure": "a measured one from the Crystallography Open Database", "slab": {"atoms": 140, "thickness_A": 21.4, "surface_cell": {"a": 6.04, "b": 12.09, "gamma": 90.0}}}, "values": {"mean_surface_energy_J_per_m2": 1.65, "ionisation_energy_eV": [4.54, 4.66], "electron_affinity_eV": [2.95, 3.07], "ionisation_energy_hse06_eV": [5.37, 5.55], "electron_affinity_hse06_eV": [2.26, 2.45], "filled_surface_states_above_valence_top_eV": 0.38, "empty_surface_states_below_conduction_bottom_eV": 0.65, "mean_tensile_surface_stress_averaged_over_directions_N_per_m": 1.3, "outer_atoms_move_out_from_slab_middle_A": [{"Mg": -1.27}, {"Mg": -0.91}]}, "ground_state": {"method": "r²SCAN", "program": "dft", "energy_above_hull_meV_per_atom": 0, "magnetic_order": "none"}, "notes_on_the_results": {"notes": ["Relaxing forms new Mg–O bonds of 2.04 Å in place of severed ones.", "It moves Mg atoms by up to 2.0 Å, so the values are of a face that has rearranged, and may no longer end as it was cut.", "Another cut of this face gives 1.62 J/m².", "The remaining notes are on the crystal's structure and ground state.", "Learned potentials relaxed some other structures of this formula and put them higher, and DFT didn't calculate them, so one may still be lower."]}, "run_times": {"this_property": ["The learned potential PET-OMat, first guess at the structure, which DFT may not use (14 atoms): 10 s on 4 vCPUs (AMD EPYC).", "The learned potential PET-OMat, screening and relaxations of candidate slabs, 3 runs (at most 128 atoms): from 2.5 min (1 face) to 9.7 min (8 faces) on 16 vCPUs (AMD EPYC), summing to 15 min.", "r²SCAN single point, 19 runs: from 22 s (70 atoms, 16 k-points, cell with vacuum) to 7.9 min (140 atoms, 45 k-points, cell with vacuum) on 16 vCPUs (AMD EPYC), summing to 35 min.", "r²SCAN single point, 9 runs: from 12 s (14 atoms, 80 k-points) to 81 s (14 atoms, 1,296 k-points) on 4 vCPUs (AMD EPYC), summing to 6.1 min.", "r²SCAN relaxation in a fixed cell, 9 runs (cell with vacuum): from 59 s (56 atoms, 6 k-points, 9 steps) to 3.6 min (140 atoms, 9 k-points, 4 steps) on 16 vCPUs, summing to 18 min.", "r²SCAN single point with band energies, 4 runs (cell with vacuum): from 1.7 min (84 atoms, 20 k-points, bands at 16 k-points) to 6.1 min (140 atoms, 54 k-points, bands at 14 k-points) on 16 vCPUs (AMD EPYC), summing to 19 min.", "r²SCAN single point with band energies (14 atoms, 4×4×4 k-mesh, bands at 1 k-point): 8 s on 4 vCPUs (AMD EPYC).", "HSE06 single point (14 atoms, 4×4×4 k-mesh): 8 s on 16 vCPUs (AMD EPYC).", "HSE06 single point, 3 runs (84 atoms, cell with vacuum): from 28 min (4 k-points) to 85 min (8 k-points) on 32 vCPUs (AMD EPYC), summing to 2.4 h.", "HSE06 single point (56 atoms, 6 k-points, cell with vacuum): 19 min on 16 vCPUs (AMD EPYC).", "Together these used 104 vCPU-hours.", "These runs were for 6 cuts of its faces together."]}}